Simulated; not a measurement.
{"formula": "SnP2Se6", "space_group": "R3", "property": "band gap under pressure", "method": {"name": "r²SCAN+rVV10, from cells of slightly less and more volume with the shape and atoms relaxed, at 0 K", "program": "dft", "known_error": "In our tests of r²SCAN on nine mostly stiff crystals without moments, the gap's dE/d ln V was on average 1.0 eV from the measured one and its dE/dP 7 meV per GPa, though a soft crystal's error per GPa can be many times that."}, "notes": ["Its molecules, chains or layers are only weakly bound to one another, so the modulus, and any slope per GPa, is rough.", "The slopes leave out spin–orbit coupling, which can change them."], "caution": "Some of these results are doubtful; see the notes after them.", "structure": {"cell": {"a": 6.359, "c": 20.079}, "sites": [["Sn", "3a", 0, 0, 0], ["P", "3a", 0, 0, 0.2758], ["P", "3a", 0, 0, 0.3876], ["Se", "9b", 0.0018, 0.6614, 0.5796], ["Se", "9b", 0.0036, 0.3362, 0.0852]], "relaxed_in": "r²SCAN+rVV10", "starting_structure": "a calculated one, made by putting other elements into a structure from the Materials Project or the Crystallography Open Database and relaxing it with the learned potential PET-OMat"}, "values": {"gap_slope_with_pressure_meV_per_GPa": -1.7, "gap_slope_with_log_volume_eV": 0.03, "least_direct_gap_slope_with_log_volume_eV": 0.49, "hydrostatic_bulk_modulus_GPa": 19.4}, "ground_state": {"method": "r²SCAN+rVV10", "program": "dft", "energy_above_hull_meV_per_atom": 0, "band_gap_eV": 0.9, "band_gap_with_spin_orbit_eV": 0.88, "magnetic_order": "none"}, "notes_on_the_results": {"notes": ["With 2% less and more volume (steps of 0.02 in ln V), and the shape and atoms relaxed, the pressure changes by +0.41 and −0.36 GPa, which is a bulk modulus of 19.4 GPa. Each 1% of volume changes a by 0.19% and c by 0.62%.", "The r²SCAN+rVV10 gap changes by 0 meV when squeezed and by +1 meV when stretched, so dE/d ln V is 0.03 eV and dE/dP is −1.7 meV per GPa.", "The least direct gap changes by −11 meV when squeezed and by +9 meV when stretched, so its dE/d ln V is 0.49 eV and its dE/dP is −25.4 meV per GPa.", "A slope of under 1 eV in the volume is within the method's error, so even its sign is unsure.", "The remaining notes are on the crystal's structure and ground state.", "At its size, the gap in r²SCAN+rVV10 is typically 20 to 40% too narrow, by our tests, and can be under half the real one."]}, "run_times": {"this_property": ["r²SCAN+rVV10 relaxation in a fixed cell, 5 runs (9 atoms, 196 k-points): from 7 s (1 step) to 30 s (6 steps) on 16 vCPUs (AMD EPYC), summing to 88 s.", "r²SCAN+rVV10 single point with band energies, 3 runs (9 atoms, 100 k-points, bands at 40 k-points): 20 to 29 s each on 4 vCPUs (AMD EPYC), summing to 72 s.", "Together these used 28 vCPU-minutes."]}}